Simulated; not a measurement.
{"formula": "CsMgMnBr5", "space_group": "C2/c", "property": "effective masses", "method": {"name": "r²SCAN+U+rVV10 without spin–orbit coupling or phonons, as the bare bands' conductivity masses, averaged over each edge's carriers at 300 K", "program": "The DFT code and BoltzTraP2 26.3.1"}, "notes": ["A carrier's mass is the harmonic mean over directions.", "The distance to the next band is the least at one k-point, among the states within 0.1 eV of the edge.", "The moments are held in their order, which a real crystal may have lost at 300 K. Another order, even of nearly the same energy, can halve or double a heavy mass.", "These masses can depend strongly on the U, and with the same U two codes differed by a quarter in one of our tests. Real carriers in such a crystal may hop as small polarons, which are left out.", "The remaining notes are on the crystal's structure and ground state.", "In our tests on five chlorides and bromides, the gap in r²SCAN with a U was up to 1.5 eV too narrow.", "r²SCAN+U+rVV10 can choose the wrong magnetic order, or give one to a crystal that really has none."], "caution": "Some of these results are doubtful; see the notes after them.", "structure": {"cell": {"a": 9.287, "b": 12.507, "c": 9.712, "beta": 110.25}, "sites": [["Cs", "4e", 0, 0.3487, 0.25], ["Mg", "4a", 0, 0, 0], ["Mn", "4e", 0, 0.6893, 0.25], ["Br", "4e", 0, 0.0656, 0.25], ["Br", "8f", 0.1084, 0.1958, 0.5976], ["Br", "8f", 0.1974, 0.4208, 0.9453]], "relaxed_in": "r²SCAN+U+rVV10 (U = 1.7 eV on Mn)", "starting_structure": "a calculated one from the Alexandria database"}, "values": {"electron_mass_mₑ": 0.6, "electron_masses_by_direction_mₑ": {"along c": 0.46, "normal to the bc plane": 0.64, "along b": 0.78}, "electron_density_of_states_mass_mₑ": 0.55, "effective_density_of_conduction_states_at_300_K_per_cm3": 1e+19, "distance_to_the_next_conduction_band_of_its_spin_eV": 0.24, "hole_mass_mₑ": 9.2, "hole_masses_by_direction_mₑ": {"at 2° from the normal to the bc plane": 4.7, "at 2° from c": 11, "along b": 44}, "hole_density_of_states_mass_mₑ": 7.2, "effective_density_of_valence_states_at_300_K_per_cm3": 4.8e+20, "distance_to_the_next_valence_band_of_its_spin_eV": 0.0}, "ground_state": {"method": "r²SCAN+U+rVV10", "program": "dft", "energy_above_hull_meV_per_atom": 84, "magnetic_order": "antiferromagnetic"}, "notes_on_the_results": {"notes": ["The magnetic cell is twice as large as the crystal's primitive cell. That folds the bands, so the next band can be the same one, brought from another wavevector."], "on_the_method": {"known_error": "We have no test on magnets or on bands as narrow as its holes', whose masses depend strongly on the functional and the U, and whose real carriers often hop as small polarons."}}, "run_times": {"this_property": ["r²SCAN+U+rVV10 single point with band energies, 7 runs (32 atoms, 48 k-points, spin-polarised): from 53 s (bands at 22 k-points) to 8.3 min (bands at 160 k-points) on 16 vCPUs, summing to 31 min.", "BoltzTraP2, band interpolation and Boltzmann transport (32 atoms, 38 bands, 303 irreducible k-points): 8 s on 4 vCPUs (AMD EPYC).", "Together these used 8.4 vCPU-hours."]}}